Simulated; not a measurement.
{"formula": "KMoSbO5", "space_group": "P2_1/c", "property": "refractive index and optical absorption", "method": {"name": "r²SCAN by independent particles, moved to HSE06's gap, without excitons, local fields, phonons or spin–orbit coupling", "program": "dft", "known_error": "In our tests on 54 crystals with direct gaps over 1.2 eV, it missed the refractive index measured below the gap by 3% on average, while Abbe numbers were about a quarter too high, and absorption near the edge was often only half the measured."}, "notes": ["If p, d or f levels of Sb form a band edge, spin–orbit coupling mixes them, which can brighten a weak or forbidden transition, though not one that parity forbids.", "The onsets share the error of HSE06's gap. In our tests on 35 oxides of early transition metals to which it gave over 4 eV, HSE06's gap was always wider than the measured one, mostly an edge of absorption, by 1.0 eV on average.", "Coordinates of k are in the reciprocal axes of the conventional cell.", "The remaining notes are on the crystal's structure and ground state.", "In a wide-gap oxide of Ti, V, Nb, Ta, Mo or W, the gap in r²SCAN is typically 0 to 15% below the measured edge of absorption, by our tests."], "structure": {"cell": {"a": 9.209, "b": 11.311, "c": 5.721, "beta": 107.58}, "sites": [["K", "4e", 0.1108, 0.1463, 0.0437], ["Mo", "4e", 0.2128, 0.5885, 0.0679], ["Sb", "4e", 0.4655, 0.1645, 0.7849], ["O", "4e", 0.0592, 0.6507, 0.14], ["O", "4e", 0.1643, 0.5685, 0.7532], ["O", "4e", 0.2622, 0.0537, 0.7179], ["O", "4e", 0.3577, 0.2385, 0.4668], ["O", "4e", 0.3796, 0.6805, 0.1668]], "relaxed_in": "r²SCAN", "starting_structure": "a calculated one from the Materials Project"}, "values": {"refractive_index_at_long_wavelengths": 1.93, "electronic_permittivity": 3.72, "refractive_index_at_589_nm": 1.98, "refractive_index_at_589_nm_by_polarisation": {"at 13° from c": 1.97, "along b": 1.98, "at 31° from a": 2.0}, "birefringence_at_long_wavelengths": 0.027, "birefringence_at_589_nm": 0.03, "abbe_number": 23, "onset_of_direct_absorption_at_1_per_μm_eV": 4.49, "onset_above_band_gap_eV": 0.03, "onset_of_direct_absorption_at_10_per_μm_eV": 4.54, "direct_absorption_at_589_nm_per_μm": 0, "efficiency_of_an_ideal_solar_cell_0.5_μm_thick_by_direct_absorption_percent": 0.0}, "ground_state": {"method": "r²SCAN", "program": "dft", "energy_above_hull_meV_per_atom": 0, "magnetic_order": "none"}, "notes_on_the_results": {"notes": ["Every transition is moved up by 0.79 eV, which makes the least direct gap 4.49 eV, as in HSE06. The band gap in HSE06 is 4.47 eV, and without phonons nothing is absorbed between the two.", "The transition across r²SCAN's least direct gap, at a point near k = (0.49, 0.34, 0.01), is weak: its Kane energy 2|p|²/m is 0.44 eV, as a mean over polarisations. That is summed over the 2 transitions within about 0.03 eV of the lowest. The first transition at that point whose mean Kane energy is 1 eV or more lies 0.85 eV higher. But absorption is strong just above that gap, so the transition across the least direct gap doesn't describe the edge.", "The polarisations' onsets lie close together: their spread, from where one reaches 1 per μm to where all do, is 0.07 eV.", "Up to 11 eV, the mean ε₂, smoothed by 0.1 eV, has peaks of 2.9 at 4.9 eV, 6.4 at 6.1 eV and 5.3 at 8.8 eV."]}, "run_times": {"this_property": ["HSE06 single point with band energies (32 atoms, 12 k-points, bands at 11 k-points): 45 s on 16 vCPUs (AMD EPYC).", "r²SCAN single point with independent-particle optics (32 atoms, 36 k-points, 18-point k-mesh for the optics, 269 bands, k·p interpolation between the k-points): 57 s on 16 vCPUs (AMD EPYC).", "r²SCAN single point with independent-particle optics (32 atoms, 36 k-points, 1 k-point for the optics, 81 empty bands): 21 s on 16 vCPUs (AMD EPYC).", "Together these used 33 vCPU-minutes."]}}